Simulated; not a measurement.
{"formula": "Nb2O5", "space_group": "C2/c", "property": "a dopant's or impurity's charge states, levels and formation energy", "of": {"defect": "P on Nb's site"}, "series": ["Guests on Nb's site in Nb2O5 (C2/c)", "P on Nb's site in different crystals"], "results": {"r²SCAN": {"method": {"name": "r²SCAN supercell at one k-point, searched from several starting structures in PBEsol, corrected for its size, and set against HSE06's band edges, with the energies of the states that are stable or nearly so from a larger supercell of 168 atoms", "program": "VASP 6.6.1 for the supercells and the alignment of the band edges, and our DFT code for the host's permittivities, gap in HSE06 and competing phases, with our own scripts for the search, the relaxations and the size correction", "known_error": "As it's run here, against 16 measured levels of s and p elements on a site (12 in Si or Ge), this method was 0.09 eV off on average, or 7% of the gap (34% at worst), where guessing mid-gap is 31% off. That passed our mark. It gave no value for 2 more. The tests of the method as it's run here weren't blind: the calculation, and our rules for which values count, were refined after results on those cases had been seen, though nothing was fitted to them. Formation energies were checked only for 8 interstitial 3d metals in Si, and were 0.43 eV (16%) from measured ones on average, and mostly too low.", "formation_energies": "They are VASP's, all raised by 0.77 eV, which is our DFT code's difference from it on single points at a charge of 0, each with its own elements. That is because VASP's PAW files here are lighter. At a charge of −2 the shifted energy still lies about 0.21 eV above our DFT code's. The codes' difference can change with the guest's valence and bonds, so at another charge most of that shift may not apply."}, "values": {"host_band_gap_in_HSE06_eV": 4.06, "stable_charges": [4, 2, 0, -2], "transition_levels": [{"charges": "+4/+2", "above_valence_band_eV": 1.19, "below_conduction_band_eV": 2.88}, {"charges": "+2/0", "above_valence_band_eV": 1.48, "below_conduction_band_eV": 2.58}, {"charges": "0/-2", "above_valence_band_eV": 3.93, "below_conduction_band_eV": 0.13}], "formation_energy_with_fermi_level_at_valence_band_top_eV": {"+4": -2.36, "+3": -0.65, "+2": 0.01, "0": 2.97, "-1": 7.2, "-2": 10.83}, "formation_energy_with_fermi_level_in_mid_gap_eV": 2.97, "growth_for_these_energies": {"favours_the_defect": "most", "chemical_potentials_from_elements_at_0_K_eV": {"P": -1.0, "Nb": -2.13}, "in_equilibrium_with": ["solid Nb₉O₂₁(PO₄) from the Materials Project"]}, "further_charges_may_be_stable": true}, "bader_charges": {"method": "Bader's partition of r²SCAN's density in our DFT code, on VASP's structures and spins, in units of e. They are usually much smaller than formal charges.", "by_the_cell's_charge": {"+4": {"guest": 3.88, "atom_that_it_replaces": 2.88, "nearest_neighbours": [{"element": "O", "count": 4, "mean_charge": -1.31, "in_the_perfect_crystal": -1.17}]}, "+2": {"guest": 3.89, "atom_that_it_replaces": 2.88, "nearest_neighbours": [{"element": "O", "count": 4, "mean_charge": -1.32, "in_the_perfect_crystal": -1.13}]}, "0": {"guest": 3.85, "atom_that_it_replaces": 2.88, "nearest_neighbours": [{"element": "O", "count": 4, "mean_charge": -1.44, "in_the_perfect_crystal": -1.13}]}, "−2": {"guest": 2.56, "atom_that_it_replaces": 2.88, "nearest_neighbours": [{"element": "O", "count": 3, "mean_charge": -1.36, "in_the_perfect_crystal": -1.09}]}}}, "second_code": {"method": "Our DFT code repeated the stable states in r²SCAN as single points on VASP's structures and spins, with its own PAW files and its own energies of the elements. It then searched each for a lower electronic state, with the spin free and the atoms held. The structures, the band edges, any change in a larger supercell and any hydrogen-like estimate are taken from the first calculation, so those aren't checked.", "levels_above_valence_band": {"(+4/+2)": {"VASP_eV": 1.19, "dft_eV": 1.2, "difference_as_percent_of_the_gap": 0.2}, "(+2/0)": {"VASP_eV": 1.48, "dft_eV": 1.48, "difference_as_percent_of_the_gap": -0.1}, "(0/−2)": {"VASP_eV": 3.93, "dft_eV": 3.82, "difference_as_percent_of_the_gap": -2.6}}, "formation_energy_from_the_elements_in_mid_gap": {"dft_eV": 4.1, "difference_as_percent": 23.0}, "search_by_charge": {"+4": "It found no state more than 0.05 eV lower.", "+2": "It found no state more than 0.05 eV lower.", "0": "It found no state more than 0.05 eV lower.", "−2": "It found no state more than 0.05 eV lower."}}}, "HSE06": {"method": {"name": "HSE06 supercell at one k-point, with the atoms relaxed from where r²SCAN left them after a search in PBEsol, and corrected for its size, with r²SCAN's changes of energy in a larger supercell of 168 atoms", "program": "Our DFT code, after the semilocal runs in VASP 6.6.1, with our own scripts for the search, the relaxations and the size correction", "known_error": "As it's run here, against 18 measured levels of s and p elements on a site (13 in Si or Ge), this method was 0.08 eV off on average, or 9% of the gap (36% at worst), and mostly too high, where guessing mid-gap is 32% off. That passed our mark. The tests of the method as it's run here weren't blind: the calculation, and our rules for which values count, were refined after results on those cases had been seen, though nothing was fitted to them."}, "values": {"host_band_gap_eV": 4.08, "stable_charges": [4, 2, 0, -2], "transition_levels": [{"charges": "+4/+2", "above_valence_band_eV": 1.34, "below_conduction_band_eV": 2.74}, {"charges": "+2/0", "above_valence_band_eV": 1.61, "below_conduction_band_eV": 2.47}, {"charges": "0/-2", "above_valence_band_eV": 3.88, "below_conduction_band_eV": 0.2}], "further_charges_may_be_stable": true}}, "DD-RSH-CAM": {"method": {"name": "DD-RSH-CAM supercell at one k-point, with the atoms relaxed from where r²SCAN left them after a search in PBEsol, and corrected for its size, with r²SCAN's changes of energy in a larger supercell of 168 atoms", "program": "Our DFT code, after the semilocal runs in VASP 6.6.1, with our own scripts for the search, the relaxations and the size correction", "known_error": "As it's run here, against 16 measured levels of s and p elements on a site (13 in Si or Ge), this method was 0.10 eV off on average, or 10% of the gap (42% at worst), and mostly too high, where guessing mid-gap is 31% off. That passed our mark. It gave no value for 2 more. The tests of the method as it's run here weren't blind: the calculation, and our rules for which values count, were refined after results on those cases had been seen, though nothing was fitted to them."}, "values": {"host_band_gap_eV": 4.82, "stable_charges": [4, 2, 0, -2], "transition_levels": [{"charges": "+4/+2", "above_valence_band_eV": 1.98, "below_conduction_band_eV": 2.83}, {"charges": "+2/0", "above_valence_band_eV": 2.23, "below_conduction_band_eV": 2.58}, {"charges": "0/-2", "above_valence_band_eV": 4.46, "below_conduction_band_eV": 0.35}], "further_charges_may_be_stable": true}}}, "formation_energy_from_the_elements_in_mid_gap": {"about": "The guest comes from its element at 0 K, and any atom that it replaces returns to its own, so no compound limits their chemical potentials. The Fermi level is in the middle of HSE06's gap, and each method has its own lowest charge there. The elements have r²SCAN's structures and magnetic orders in each method, but for weak moments and moves worth under 0.05 eV, and any change that r²SCAN found in a larger supercell is added in each. Unless it's noted otherwise, the r²SCAN and rev-vdW-DF2 values are VASP's, shifted by our DFT code's difference from it on single points in r²SCAN. The HSE06 value comes from the same code and supercells as its levels, with no dispersion forces. The rev-vdW-DF2 value comes from single points in VASP on r²SCAN's structures and spins, at each charge within 0.5 eV of the lowest in r²SCAN. HSE06's and rev-vdW-DF2's formation energies haven't been checked against measurements. HSE06's value rests on elemental Nb, and a hybrid is poorly suited to a metal with partly filled d bands. The shift of VASP's values is 0.77 eV upwards.", "r²SCAN": {"program": "VASP, shifted towards our DFT code", "charge": 0, "energy_eV": 4.1}, "HSE06": {"program": "our DFT code", "charge": 0, "energy_eV": 3.85, "by_charge_with_fermi_level_at_valence_band_top_eV": {"+4": -2.06, "+2": 0.63, "0": 3.85, "−2": 11.61}}, "rev-vdW-DF2": {"program": "VASP, shifted towards our DFT code", "charge": 0, "energy_eV": 4.13}, "agreement": {"on_the_sign": "they agree", "spread_eV": 0.28, "spread_as_percent_of_the_mean_size": 7}}, "explaining_quantities": {"about": "These are for the first supercell, and the charges that came out stable, except those whose energy is only an estimate. Each functional relaxes from the last one's structure, and stops once it's predicted to gain under 8 meV more (16 in r²SCAN, after its first step), so distances may be a few hundredths of an Å off its own minimum, or still the last one's. One k-point can split bonds that should be equal, by as much as 6% for a soft centre in a narrow gap, and so a splitting of that size doesn't show a real distortion. A guest's move off its site may be false too. Orbitals are Kohn–Sham ones at the supercell's one k-point, which misses the band edges, and count from that functional's own valence-band top with no correction for the cell's charge, so they aren't transition levels. The nearest atoms needn't all be bonded.", "host_band_edges_on_r²SCAN's_structure_with_the_mean_potentials_aligned": {"r²SCAN": {"valence_band_top_eV": 0.0, "conduction_band_bottom_eV": 3.01}, "HSE06": {"valence_band_top_eV": -0.7, "conduction_band_bottom_eV": 3.36}}, "host_static_permittivity_in_r²SCAN_principal_values": [17.1, 30.3, 58.0], "r²SCAN": {"moments_and_shares": "within VASP's atomic spheres", "nearest_atoms_of_the_replaced_atom_Å": {"O": [1.82, 1.93, 1.96, 2.06, 2.13, 2.23]}, "by_charge": {"+4": {"nearest_atoms_Å": {"O": [1.54, 1.64, 2.49, 2.83]}, "guest_off_its_site_Å": 0.85, "largest_move_of_a_host_atom_Å": 1.38, "the_cell's_moment_μB": 0, "highest_filled_orbital": {"eV": 0.13, "percent_on_the_guest": 1}, "lowest_empty_orbital": {"eV": 3.12, "percent_on_the_guest": 0}}, "+2": {"nearest_atoms_Å": {"O": [1.5, 1.53, 1.64, 2.5, 2.87]}, "guest_off_its_site_Å": 0.57, "largest_move_of_a_host_atom_Å": 1.24, "the_cell's_moment_μB": 0, "highest_filled_orbital": {"eV": 0.1, "percent_on_the_guest": 0}, "lowest_empty_orbital": {"eV": 3.11, "percent_on_the_guest": 0}}, "0": {"nearest_atoms_Å": {"O": [1.54, 1.57, 1.64, 2.74, 2.84]}, "guest_off_its_site_Å": 0.43, "largest_move_of_a_host_atom_Å": 0.63, "the_cell's_moment_μB": 0, "highest_filled_orbital": {"eV": 0.09, "percent_on_the_guest": 0}, "lowest_empty_orbital": {"eV": 3.1, "percent_on_the_guest": 0}}, "-2": {"nearest_atoms_Å": {"O": [1.59, 1.63, 1.68, 2.49, 2.58, 2.62]}, "guest_off_its_site_Å": 0.45, "largest_move_of_a_host_atom_Å": 0.28, "the_cell's_moment_μB": 0, "highest_filled_orbital": {"eV": 2.15, "percent_on_the_guest": 31}, "lowest_empty_orbital": {"eV": 3.09, "percent_on_the_guest": 0}}}}, "HSE06": {"moments_and_shares": "Hirshfeld's and Voronoi's, in our DFT code", "nearest_atoms_of_the_replaced_atom_Å": {"O": [1.78, 1.91, 1.94, 2.07, 2.12]}, "by_charge": {"+4": {"nearest_atoms_Å": {"O": [1.53, 1.55, 1.64, 2.48]}, "guest_off_its_site_Å": 0.87, "largest_move_of_a_host_atom_Å": 1.36, "the_cell's_moment_μB": 0, "highest_filled_orbital": {"eV": 0.08, "percent_on_the_guest": 1}, "lowest_empty_orbital": {"eV": 4.29, "percent_on_the_guest": 0}}, "+2": {"nearest_atoms_Å": {"O": [1.53, 1.54, 1.64, 2.5]}, "guest_off_its_site_Å": 0.6, "largest_move_of_a_host_atom_Å": 1.26, "the_cell's_moment_μB": 0, "highest_filled_orbital": {"eV": 0.04, "percent_on_the_guest": 1}, "lowest_empty_orbital": {"eV": 4.29, "percent_on_the_guest": 0}}, "0": {"nearest_atoms_Å": {"O": [1.56, 1.63, 2.87]}, "guest_off_its_site_Å": 0.5, "largest_move_of_a_host_atom_Å": 0.72, "the_cell's_moment_μB": 0, "highest_filled_orbital": {"eV": 0.11, "percent_on_the_guest": 1}, "lowest_empty_orbital": {"eV": 4.3, "percent_on_the_guest": 0}}, "-2": {"nearest_atoms_Å": {"O": [1.58, 1.63, 1.7, 2.63, 2.71]}, "guest_off_its_site_Å": 0.48, "largest_move_of_a_host_atom_Å": 0.34, "the_cell's_moment_μB": 0, "highest_filled_orbital": {"eV": 2.27, "percent_on_the_guest": 42}, "lowest_empty_orbital": {"eV": 4.25, "percent_on_the_guest": 0}}}}, "DD-RSH-CAM": {"moments_and_shares": "Hirshfeld's and Voronoi's, in our DFT code", "nearest_atoms_of_the_replaced_atom_Å": {"O": [1.77, 1.9, 1.94, 2.06, 2.12]}, "by_charge": {"+4": {"nearest_atoms_Å": {"O": [1.53, 1.62, 2.47]}, "guest_off_its_site_Å": 0.88, "largest_move_of_a_host_atom_Å": 1.36, "the_cell's_moment_μB": 0, "highest_filled_orbital": {"eV": -0.01, "percent_on_the_guest": 1}, "lowest_empty_orbital": {"eV": 5.06, "percent_on_the_guest": 0}}, "+2": {"nearest_atoms_Å": {"O": [1.5, 1.53, 1.62, 2.49]}, "guest_off_its_site_Å": 0.61, "largest_move_of_a_host_atom_Å": 1.28, "the_cell's_moment_μB": 0, "highest_filled_orbital": {"eV": -0.02, "percent_on_the_guest": 0}, "lowest_empty_orbital": {"eV": 5.06, "percent_on_the_guest": 0}}, "0": {"nearest_atoms_Å": {"O": [1.49, 1.55, 1.6, 2.91]}, "guest_off_its_site_Å": 0.54, "largest_move_of_a_host_atom_Å": 0.79, "the_cell's_moment_μB": 0, "highest_filled_orbital": {"eV": 0.16, "percent_on_the_guest": 2}, "lowest_empty_orbital": {"eV": 5.07, "percent_on_the_guest": 0}}, "-2": {"nearest_atoms_Å": {"O": [1.57, 1.61, 1.69, 2.67, 2.74]}, "guest_off_its_site_Å": 0.51, "largest_move_of_a_host_atom_Å": 0.38, "the_cell's_moment_μB": 0, "highest_filled_orbital": {"eV": 2.52, "percent_on_the_guest": 45}, "lowest_empty_orbital": {"eV": 5.01, "percent_on_the_guest": 0}}}}}, "structure": {"host": {"relaxed_in": "r²SCAN", "relaxed_by": "our DFT code", "cell": {"a": 12.795, "b": 4.893, "c": 5.577, "beta": 104.55}, "sites": [["Nb", "8f", 0.1403, 0.2423, 0.2512], ["O", "4e", 0, 0.1056, 0.25], ["O", "8f", 0.1099, 0.4453, 0.9734], ["O", "8f", 0.2055, 0.07, 0.6279]], "starting_structure": "a measured one from the Crystallography Open Database"}, "defect_in_r²SCAN": {"supercell_vectors_Å": [[6.397, -7.339, 0.03], [-7.823, -2.446, 5.362], [-4.971, -7.339, -5.421]], "the_16_nearest_atoms_from_the_guest_by_charge_Å": {"+4": [["O", 1.01, -0.76, -0.83], ["O", -1.46, -0.27, -0.3], ["O", 0.34, -0.07, 1.5], ["O", 0.05, 1.58, -0.44], ["O", 0.69, 2.31, 0.62], ["O", -0.44, -2.64, 0.91], ["O", 2.06, 1.9, 0.58], ["Nb", -0.54, -1.8, 2.53], ["O", -0.78, -0.84, -2.98], ["O", 2.99, -0.65, 1.25], ["Nb", -3.27, 0.75, -0.27], ["O", -2.26, -0.9, 2.47], ["Nb", 0.99, -1.63, -3.03], ["Nb", 3.16, -1.66, -0.3], ["Nb", 2.49, 0.82, 2.48], ["O", -2.52, 2.23, -1.45]], "+2": [["O", 0.02, 0.89, -1.21], ["O", 0.93, -1.2, -0.12], ["O", -1.41, -0.41, 0.44], ["O", 0.42, 1.02, 1.22], ["O", 1.88, 1.01, 1.31], ["O", -0.95, -1.63, -2.16], ["O", 0.52, -0.88, 2.85], ["O", -2.73, 1.67, -0.62], ["Nb", 0.87, -2.32, -2.24], ["Nb", -3.39, 0.08, 0.5], ["O", 2.63, 1.66, -1.47], ["Nb", 0.84, 2.64, -2.07], ["O", 1.89, -0.76, -2.84], ["O", 1.14, 3.34, -0.11], ["O", -0.55, -3.31, 1.69], ["O", 3.63, -0.83, -0.58]], "0": [["O", 0.15, 0.91, -1.21], ["O", 0.99, -1.17, -0.14], ["O", -1.42, -0.67, 0.11], ["O", -0.15, 1.06, 1.24], ["O", 2.37, 0.83, 1.11], ["O", 0.67, -1.0, 2.58], ["O", -0.8, -1.71, -2.44], ["O", -2.6, 1.51, -0.89], ["Nb", -3.31, -0.1, 0.23], ["O", 1.35, 3.23, -0.36], ["Nb", 1.01, 2.39, -2.4], ["Nb", 0.98, -2.45, -2.44], ["Nb", -0.33, 2.21, 2.83], ["O", 2.8, 1.51, -1.73], ["O", -0.4, -3.47, 1.47], ["O", 2.04, -0.93, -3.07]], "-2": [["O", 0.12, 0.73, -1.4], ["O", -1.41, -0.82, -0.1], ["O", -0.47, 1.24, 1.02], ["O", 2.26, 0.63, 0.83], ["O", 1.41, -2.02, -0.76], ["O", 0.61, -1.17, 2.26], ["O", -2.61, 1.26, -1.15], ["Nb", -3.29, -0.32, -0.01], ["O", 1.34, 3.03, -0.61], ["O", -0.78, -1.95, -2.69], ["Nb", -0.42, 2.15, 2.68], ["Nb", 0.98, 2.12, -2.59], ["Nb", 2.38, -0.28, 2.71], ["O", 2.81, 1.27, -1.97], ["O", -3.27, 0.63, 1.55], ["Nb", 3.11, 2.1, 0.07]]}}}, "notes": {"on all the methods": ["Charges from +4 to −2 were calculated, in a supercell of 70 atoms whose images lie 9.7 Å apart. There, at one mean-value k-point, away from Γ, VASP relaxed 148 defect structures with PBEsol, and then, with r²SCAN, the best at each charge that the defect held. A relaxation stops, often at its first step in the second functional, once it is predicted to gain under 4 meV more in the first or 8 meV in the second (16 after its first step), and that gain is counted. One that runs out of steps may have up to 50 meV left. The size correction (after Kumagai and Oba) uses a static permittivity of 17 to 58 by axis. Of the structures in PBEsol, 60 began from random distortions, at charges of +4, +2, 0, −1 and −2, and 24 of these came to no usable end. Where PBEsol left other forms near the best there, the lowest few were relaxed in r²SCAN too. Last, eleven in PBEsol began from the best structure of a nearby charge. That stage found no clearly lower state that is counted.", "The search didn't go past a charge of +4, at which two O are bonded to each other. Such a state can often take a further hole, so a higher charge may be stable.", "An electron that might trap itself beside it wasn't sought.", "This P has no valence electron left to give once the defect's charge is 0, so at +2 and +4 the further holes are on the host's atoms.", "Only the nearest neighbours are listed, so longer bonds may be left out.", "Every value leaves out spin–orbit coupling, which in r²SCAN hardly changes the host's gap.", "The host was relaxed with its symmetry kept. On a coarser k-mesh that both codes took, VASP's gap with the supercell's PAW files differs from our DFT code's in HSE06 by −0.085 eV (−2.1%), and in DD-RSH-CAM by −0.088 eV (−1.8%). The conduction-band bottom is set by our DFT code's gap, so depths below it from VASP's cells would change by as much against VASP's own.", "DD-RSH-CAM's share of exact exchange comes from the electronic permittivity in r²SCAN, and wasn't made self-consistent. Fitted to the screening in the random-phase approximation on r²SCAN's bands, its inverse range is 1.41 Å⁻¹.", "The search can still miss a lower structure. In 91 settled defects of a random sample, twelve further random starting structures at each charge that they held lowered the least energy at some Fermi level by over 0.1 eV in 11, in r²SCAN's first supercell. The median of those falls was 0.4 eV (17% of the gap), and the largest 1.9 eV. Counting unstable charges too, 27 of 424 states fell by over 0.1 eV. This record's values include no such further random structures.", "To scale any error here, 0.1 eV is 2.5% of this crystal's gap in HSE06. The tests and other runs of ours that the methods' notes cite mostly used earlier builds of the programs."], "on r²SCAN": ["Aligned by the mean electrostatic potential, HSE06's valence-band top lies 0.70 eV below r²SCAN's, and its conduction-band bottom 0.35 eV above r²SCAN's, whose gap is 3.01 eV with the supercell's settings. Unless it is said below, a deep level stays put while those edges move, so its depth changes by that edge's shift.", "With r²SCAN, VASP also relaxed the states that are stable or nearly so in a larger supercell, of 168 atoms whose images lie 12.8 Å apart, and corrected them likewise. That changed their energies by +0.52 eV at +4, +0.37 eV at +3, +0.24 eV at +2, −0.03 eV at +1, +0.01 eV at 0, +0.01 eV at −1 and +0.10 eV at −2. The results include those changes, while the structures and the relaxation that follows a capture are the first cell's. Any other charge takes the change of the nearest one that was repeated. Counting from the valence-band top, the first cell alone gave (+4/+2) at 1.33 eV; (+2/0) at 1.59 eV; (0/−2) at 3.88 eV. A still larger cell might move (+4/+2) and (+2/0) by up to as much again, either way.", "The level (+4/+2) takes more than one electron at once (negative U), and there the charge +3 lies 0.53 eV higher. The level (+2/0) takes more than one electron at once (negative U), and there the charge +1 lies 0.61 eV higher with its hole self-trapped (and its self-interaction taken out). The level (0/−2) takes more than one electron at once (negative U), and there the charge −1 lies 0.30 eV higher.", "At a charge of +2, it has 4 O at 1.50 to 1.64 Å, where Nb had 5 O at 1.80 to 2.13 Å (of which 1 O is now 2.50 Å away), and lies 0.6 Å off the site, and one O atom has moved 1.2 Å towards the defect's site, and two O have formed a bond of 1.47 Å. At a charge of −2, it has 3 O at 1.59 to 1.68 Å, where Nb had 5 O at 1.80 to 2.13 Å (of which 2 O are now 2.49 to 2.58 Å away), and lies 0.4 Å off the site.", "Of that relaxation, 0.22 eV is the correction for the cell's size, mostly for the ions' polarisation beyond it. The motion and its forces are only those within the cell. By the forces that set off that motion, the phonons' mean energy is 85 meV, and so the Huang–Rhys factor is 10. That makes the band 0.63 eV wide at half its height in the cold, and 0.66 eV at 300 K. The two states' parabolas cross 2.3 eV up, which is the classical barrier to capture without light. Any error in HSE06's gap passes into these energies. That isn't among the levels above, since the state at a charge of −1 misses being stable by 0.30 eV where it comes nearest. Stiff modes rule the phonons' mean energy, so the Huang–Rhys factor is a lower bound. The hole is taken from its band's edge, though by this method it first traps itself in this crystal, by 0.42 eV, which would lower the zero-phonon line by as much. In our tests of an earlier version of this method in GaN, emission peaks were 0.15 to 0.9 eV too low, or 4 to 26% of its gap.", "That near the conduction-band bottom, and at so high a charge, (0/−2) may not lie in the gap at all, given the error of the correction for the cell's size.", "With the Fermi level at the valence-band top, the formation energy is 2.11 eV at a charge of +1. By these runs that charge is never stable.", "O₂ is taken as no richer than at 1000 K and 1 bar, and all else is at 0 K. With the Fermi level less than 0.59 eV above the valence-band top its energy is below zero, so it would form until it had pushed the Fermi level back.", "The level (0/−2) lies inside r²SCAN's own conduction band, and would leave the gap if it moved with that edge to HSE06's. By this method, but for the move of the valence-band top to HSE06's, the last hole at a charge of +4 is bound hardly more deeply, if at all, than one that traps itself in the perfect crystal, which gains 0.42 eV with its self-interaction avoided. So it may belong or pass to the host, and that charge may not be stable. In such a compound of Nb, HSE06's gap may be too wide as well as too narrow, and the levels' depths err with it. The edges' error also passes into the formation energies of charged states, and of those with a shallow or localised carrier.", "At a charge of +4 or +2, some of the holes are in a bond between the host's own O atoms. In r²SCAN the lowest such bond that we found in the perfect crystal, calculated likewise, has its own level (+2/0) 0.82 eV above the valence-band top. To move two of the defect's holes into one far away would cost 0.73 eV at +4 and 1.32 eV at +2. The perfect crystal wasn't tried with several such bonds, which may attract each other, so a level at which a second one forms may still be the host's.", "The chemical potentials rest on energies at 0 K in r²SCAN, by our DFT code, of the elements, the host and any competing phases, each relaxed within its symmetry and searched for lower magnetic states in small cells. Those phases were picked from lists of known and predicted crystals by earlier calculations and learned potentials' estimates, so one may have been missed. Unmeasured cells that seem to be only the host with a little of the guest weren't counted.", "The formation energy depends only on the difference between the two chemical potentials, and other pairs may give the same.", "Between the charges +4 and +2 this P's Bader charge changes by only 0.01 e, so the carriers that make that difference probably lie mostly on the host's atoms.", "Between the charges +2 and 0 this P's Bader charge changes by only 0.04 e, so the carriers that make that difference probably lie mostly on the host's atoms."], "on HSE06": ["Our DFT code then relaxed the perfect cell and eight of the defect's structures in HSE06, on the same lattice. The perfect cell's atoms moved by up to 0.11 Å, which gained 1.05 eV, and the defect's structures were given the same moves beforehand. The valence-band top and the gap of 4.08 eV are HSE06's by our DFT code for the crystal's own cell, whose atoms were relaxed likewise, but on a k-mesh and with its symmetry kept. That widened the gap by 0.02 eV.", "At each structure's end our DFT code searched for a lower electronic state, with the net spin free. The atoms were held in that search, so it can miss a state that is lower only once they have moved. For the states that count it found none more than 0.03 eV lower.", "With r²SCAN, VASP also relaxed the states that are stable or nearly so in a larger supercell, of 168 atoms whose images lie 12.8 Å apart, and corrected them likewise. That changed their energies by +0.52 eV at +4, +0.37 eV at +3, +0.24 eV at +2, −0.03 eV at +1, +0.01 eV at 0, +0.01 eV at −1 and +0.10 eV at −2. HSE06 wasn't run in that cell, and its energies at those charges are given the same changes. A still larger cell might move a level by up to as much again, either way. Any other charge takes the change of the nearest one that was repeated.", "As the Fermi level rises through the gap, the defect's charge goes from +4 to +2, then 0, then −2. (+4/+2) lies 1.34 eV above the valence-band top and 2.74 eV below the conduction-band bottom. It takes more than one electron at once (negative U), and there the charge +3 lies 0.68 eV higher. (+2/0) lies 1.61 eV above the valence-band top and 2.47 eV below the conduction-band bottom. It takes more than one electron at once (negative U), and there the charge +1 lies 0.62 eV higher. (0/−2) lies 3.88 eV above the valence-band top and 0.20 eV below the conduction-band bottom. It takes more than one electron at once (negative U), and there the charge −1 lies 0.31 eV higher.", "Counting from the valence-band top, the study from r²SCAN's energies, in HSE06's gap of 4.06 eV on r²SCAN's structure, has (+4/+2) at 1.19 eV; (+2/0) at 1.48 eV; (0/−2) at 3.93 eV.", "At a charge of −2, it has 3 O at 1.58 to 1.70 Å, where Nb had 5 O at 1.76 to 2.13 Å (of which 2 O are now 2.63 to 2.72 Å away), and lies 0.5 Å off the site.", "The defect's own relaxation in HSE06 gained 0.18 eV at +4, 0.45 eV at +3, 0.21 eV at +2, 0.20 eV at +1, 0.18 eV at 0, 0.31 eV at −1 and 0.23 eV at −2.", "The following capture's numbers are only for information, and aren't settled, since one of its two states isn't counted as stable. At a charge of −2 the defect can capture a hole from the valence-band top, which frees 3.57 eV. The atoms then move, by 2.0 amu^½ Å in mass-weighted distance, and give 1.22 eV to phonons, so the emission peaks at 2.34 eV. Of that relaxation, 0.26 eV is the correction for the cell's size, mostly for the ions' polarisation beyond it. The motion and its forces are only those within the cell. By the forces that set off that motion, the phonons' mean energy is 85 meV, and so the Huang–Rhys factor is 14. That makes the band 0.76 eV wide at half its height in the cold, and 0.79 eV at 300 K. The two states' parabolas cross 1.1 eV up, which is the classical barrier to capture without light. Any error in HSE06's gap passes into these energies. This capture is at the level (−1/−2), 3.57 eV above the valence-band top and 0.52 eV below the conduction-band bottom. That isn't among the levels above, since the state at a charge of −1 misses being stable by 0.31 eV where it comes nearest.", "That near the conduction-band bottom, and at so high a charge, (0/−2) may not lie in the gap at all, given the error of the correction for the cell's size.", "In the study in r²SCAN, but for the move of the valence-band top to HSE06's, the last hole at a charge of +4 is bound hardly more deeply, if at all, than one that traps itself in the perfect crystal, which gains 0.42 eV with its self-interaction avoided. So it may belong or pass to the host, and that charge may not be stable. In such a compound of Nb, HSE06's gap may be too wide as well as too narrow, and the levels' depths err with it.", "At a charge of +4 or +2, some of the holes are in a bond between the host's own O atoms. In HSE06 the lowest such bond that we found in the perfect crystal, calculated likewise, has its own level (+2/0) 0.92 eV above the valence-band top. To move two of the defect's holes into one far away would cost 0.85 eV at +4 and 1.39 eV at +2. The perfect crystal wasn't tried with several such bonds, which may attract each other, so a level at which a second one forms may still be the host's."], "on DD-RSH-CAM": ["Our DFT code then relaxed the perfect cell and eight of the defect's structures in DD-RSH-CAM, on the same lattice. The perfect cell's atoms moved by up to 0.15 Å, which gained 1.88 eV, and the defect's structures were given the same moves beforehand. The valence-band top and the gap of 4.82 eV are DD-RSH-CAM's by our DFT code for the crystal's own cell, whose atoms were relaxed likewise, but on a k-mesh and with its symmetry kept. That hardly changed the gap. DD-RSH-CAM's share of exact exchange falls from 100% at short range to 18% at long range, which is the inverse of the crystal's electronic permittivity, and is half way between at 0.3 Å. Where a band edge is made of d levels whose shell isn't full, DD-RSH-CAM's gap can be far too wide: by 1 to 3 eV in the monoxides from MnO to NiO (Liu et al., 2020, J. Phys.: Condens. Matter 32, 015502). In our tests it is 0.7 eV too wide in TiO₂, whose shell is empty, and in LiCoO₂, whose cobalt has no moment, it is 6.5 eV where HSE06 gives 4.2.", "At each structure's end our DFT code searched for a lower electronic state, with the net spin free. The atoms were held in that search, so it can miss a state that is lower only once they have moved. For the states that count it found none more than 0.03 eV lower.", "With r²SCAN, VASP also relaxed the states that are stable or nearly so in a larger supercell, of 168 atoms whose images lie 12.8 Å apart, and corrected them likewise. That changed their energies by +0.52 eV at +4, +0.37 eV at +3, +0.24 eV at +2, −0.03 eV at +1, +0.01 eV at 0, +0.01 eV at −1 and +0.10 eV at −2. DD-RSH-CAM wasn't run in that cell, and its energies at those charges are given the same changes. A still larger cell might move a level by up to as much again, either way. Any other charge takes the change of the nearest one that was repeated.", "As the Fermi level rises through the gap, the defect's charge goes from +4 to +2, then 0, then −2. (+4/+2) lies 1.98 eV above the valence-band top and 2.83 eV below the conduction-band bottom. It takes more than one electron at once (negative U), and there the charge +3 lies 0.68 eV higher. (+2/0) lies 2.23 eV above the valence-band top and 2.58 eV below the conduction-band bottom. It takes more than one electron at once (negative U), and there the charge +1 lies 0.48 eV higher. (0/−2) lies 4.46 eV above the valence-band top and 0.35 eV below the conduction-band bottom. It takes more than one electron at once (negative U), and there the charge −1 lies 0.27 eV higher.", "Counting from the valence-band top, the study from r²SCAN's energies, in HSE06's gap of 4.1 eV, has (+4/+2) at 1.19 eV; (+2/0) at 1.48 eV; (0/−2) at 3.93 eV. That puts (+4/+2) 2.88 eV, (+2/0) 2.58 eV and (0/−2) 0.13 eV below HSE06's conduction-band bottom.", "At a charge of 0, it has 4 O at 1.49 to 1.60 Å, where Nb had 5 O at 1.75 to 2.12 Å (of which 1 O is now 2.91 Å away), and lies 0.5 Å off the site, and one O atom has moved 0.8 Å towards the defect's site. At a charge of +2, it has 4 O at 1.50 to 1.62 Å, where Nb had 5 O at 1.75 to 2.12 Å (of which 1 O is now 2.49 Å away), and lies 0.6 Å off the site, and one O atom has moved 1.3 Å towards the defect's site, and two O have formed a bond of 1.41 Å.", "The defect's own relaxation in DD-RSH-CAM gained 0.29 eV at +4, 0.67 eV at +3, 0.31 eV at +2, 0.29 eV at +1, 0.30 eV at 0, 0.47 eV at −1 and 0.35 eV at −2.", "The following capture's numbers are only for information, and aren't settled, since one of its two states isn't counted as stable. At a charge of +1 the defect can capture a hole from the valence-band top, which frees 2.71 eV. The atoms then move, by 3.9 amu^½ Å in mass-weighted distance, and give 3.72 eV to phonons, which is more than that, so it gives off no light. Of that relaxation, 0.31 eV is the correction for the cell's size, mostly for the ions' polarisation beyond it. The motion and its forces are only those within the cell. By the forces that set off that motion, the phonons' mean energy is 31 meV, and so the Huang–Rhys factor is 120. The two states' parabolas cross 0.07 eV up, which is the classical barrier to capture without light. Any error in DD-RSH-CAM's gap passes into these energies. This capture is at the level (+2/+1), 2.71 eV above the valence-band top and 2.11 eV below the conduction-band bottom. That isn't among the levels above, since the state at a charge of +1 misses being stable by 0.48 eV where it comes nearest.", "In the study in r²SCAN, but for the move of the valence-band top to HSE06's, the last hole at a charge of +4 is bound hardly more deeply, if at all, than one that traps itself in the perfect crystal, which gains 0.42 eV with its self-interaction avoided. So it may belong or pass to the host, and that charge may not be stable.", "At a charge of +4 or +2, some of the holes are in a bond between the host's own O atoms. To move two of the defect's holes into one far away would cost 0.93 eV at +4 and 1.43 eV at +2. The perfect crystal wasn't tried with several such bonds, which may attract each other, so a level at which a second one forms may still be the host's."]}, "run_times": ["HSE06 single point, with a search for lower states, in our DFT code, 2 runs (70 atoms): 245 to 276 s each on 8 vCPUs (AMD EPYC).", "HSE06 relaxation, with a search for lower states, in our DFT code, 9 runs (70 atoms): 216 to 3,817 s each on 8 vCPUs (AMD EPYC, Intel Xeon).", "HSE06 band edges of the host in our DFT code (14 atoms): 23 s on 16 vCPUs (AMD EPYC).", "HSE06 relaxation of the host's own cell in our DFT code (14 atoms): 71 s on 8 vCPUs (AMD EPYC).", "HSE06 band edges of the host in our DFT code (14 atoms): 105 s on 8 vCPUs (Intel Xeon).", "DD-RSH-CAM single point, with a search for lower states, in our DFT code, 2 runs (70 atoms): 333 to 458 s each on 8 vCPUs (AMD EPYC).", "DD-RSH-CAM relaxation, with a search for lower states, in our DFT code, 9 runs (70 atoms): 336 to 4,270 s each on 8 vCPUs (AMD EPYC, Intel Xeon).", "DD-RSH-CAM band edges of the host in our DFT code (14 atoms): 26 s on 16 vCPUs (AMD EPYC).", "DD-RSH-CAM relaxation of the host's own cell in our DFT code (14 atoms): 243 s on 8 vCPUs (Intel Xeon).", "DD-RSH-CAM band edges of the host in our DFT code (14 atoms): 176 s on 8 vCPUs (Intel Xeon).", "HSE06 single point of a reference in our DFT code, 2 runs (1 to 4 atoms): 20 s each on 8 vCPUs (AMD EPYC).", "r²SCAN single point, with a search for lower states, in our DFT code, 5 runs (70 atoms): 42 to 256 s each on 8 vCPUs (AMD EPYC, Intel Xeon).", "r²SCAN single point of a reference in our DFT code, 2 runs (1 to 4 atoms): 3 to 5 s each on 8 vCPUs (AMD EPYC)."]}